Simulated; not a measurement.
{"formula": "Cs2HgSn3S8", "space_group": "P2_12_12_1", "property": "the gap and the moments in a hybrid functional", "method": {"name": "a hybrid functional, starting from the crystal as relaxed in r²SCAN+rVV10", "program": "dft", "settings": {"hybrid": "r2SCANh"}, "run_in": "r²SCANh", "as_run": ["The DFT code calculated the crystal as relaxed in r²SCAN+rVV10, with no atom moved, in r²SCANh, which has 10% exact exchange at every range, with the rest of exchange and correlation from r²SCAN."], "in_general": "Bands and any moments are made self-consistent in the hybrid from the ground state's magnetic order, with atoms held and without spin–orbit coupling. The less a crystal screens, the more exact exchange it needs. In our tests against 125 nonmagnetic solids' measured gaps, HSE06 was mostly nearer where PBE0 gave under 5 eV, which averaged 0.5 too wide. PBE0 was nearer above. Beyond 6.5 eV both fell short. The DFT code gives the levels and the moments, and our own scripts find the band edges among them."}, "notes": ["The DFT code calculated the crystal as relaxed in r²SCAN+rVV10, with no atom moved, in r²SCANh, which has 10% exact exchange at every range, with the rest of exchange and correlation from r²SCAN."], "structure": {"cell": {"a": 7.676, "b": 12.216, "c": 17.966}, "sites": [["Cs", "4a", 0.2353, 0.1836, 0.1594], ["Cs", "4a", 0.2468, 0.1297, 0.5515], ["Hg", "4a", 0.0262, 0.9956, 0.3488], ["Sn", "4a", 0.0147, 0.4787, 0.653], ["Sn", "4a", 0.2318, 0.4242, 0.9845], ["Sn", "4a", 0.2364, 0.4487, 0.322], ["S", "4a", 0.0059, 0.1013, 0.7385], ["S", "4a", 0.0018, 0.614, 0.5518], ["S", "4a", 0.0246, 0.8815, 0.2283], ["S", "4a", 0.0334, 0.8687, 0.4617], ["S", "4a", 0.2305, 0.8625, 0.8528], ["S", "4a", 0.2316, 0.6282, 0.1594], ["S", "4a", 0.2365, 0.6178, 0.9506], ["S", "4a", 0.2421, 0.6422, 0.3575]], "relaxed_in": "r²SCAN+rVV10", "starting_structure": "a measured one from the Crystallography Open Database"}, "values": {"band_gap_by_r²SCANh_in_eV": 2.61}, "notes_on_the_results": {"notes": ["Band gap (r²SCANh): 2.61 eV, direct, at Γ. r²SCAN+rVV10's own gap is 1.99 eV, and direct."]}, "run_times": {"this_calculation": ["r²SCANh single point with band energies (56 atoms, 4 k-points, bands at 6 k-points): 6.8 min on 32 vCPUs (Intel Xeon)."]}}